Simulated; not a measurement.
{"formula": "Cs2Tl3OsO6", "space_group": "C2/m", "property": "electric field gradients and quadrupole couplings", "method": {"name": "r²SCAN", "program": "dft", "known_error": "These runs use the DFT code's usual PAW data, as the ground state did."}, "notes": ["The gradients are for atoms at rest. Vzz is the tensor's principal value of largest size. A coupling is the size of eQVzz/h, for the isotope's tabulated quadrupole moment Q (Stone, IAEA, INDC(NDS)-0833, 2021). A site's number counts its element's sites in the structure's order.", "Spin–orbit coupling is left out, which can move the gradients at and beside Tl and Os. In our tests it moved some heavy elements' by next to nothing, and Bi's in Bi₂Se₃ by over half.", "We haven't compared a gradient at Tl1, Tl2 and Os with measurement, so the known error doesn't cover it.", "The gradients are those of the magnetic state, whose order, uneven filling of the orbitals or slight distortion can give a site a gradient or an asymmetry that the structure's symmetry forbids. Where it makes a site's atoms differ, the largest is given. An NQR line leaves out the hyperfine field of that order, which would split it.", "The gradient at Os depends on how its open d shell is filled, which spin–orbit coupling, left out here, can change. In our tests on four salts of Fe with nearly degenerate d orbitals, the splittings were mostly 1.6 to 3 times too large.", "The remaining notes are on the crystal's structure and ground state.", "Without a U, r²SCAN can turn an insulating oxide or halide with moments into a metal.", "The magnetic orders were compared without spin–orbit coupling, which is strong on Os, and can change which is lowest.", "r²SCAN can give a metal moments that are too large, or that the real one lacks, and can choose the wrong order."], "caution": "Some of these results are doubtful; see the notes after them.", "structure": {"cell": {"a": 6.751, "b": 12.767, "c": 6.058, "beta": 109.65}, "sites": [["Cs", "4g", 0, 0.1778, 0], ["Tl", "2c", 0, 0, 0.5], ["Tl", "4h", 0, 0.3626, 0.5], ["Os", "2b", 0, 0.5, 0], ["O", "4i", 0.3399, 0, 0.221], ["O", "8j", 0.1764, 0.3968, 0.185]], "relaxed_in": "r²SCAN", "starting_structure": "a calculated one from the Alexandria database"}, "values": {"sites": {"Cs": {"Vzz_1e21_V_per_m2": 10.8, "asymmetry": 0.07, "isotope": "133Cs", "quadrupole_coupling_size_MHz": 0.892, "highest_NQR_line_MHz": 0.191}, "Tl1": {"Vzz_1e21_V_per_m2": -24.9, "asymmetry": 0.88}, "Tl2": {"Vzz_1e21_V_per_m2": 23.5, "asymmetry": 0.49}, "Os": {"Vzz_1e21_V_per_m2": 15.5, "asymmetry": 0.79, "Vzz_axis": "towards a neighbouring O", "isotope": "189Os", "quadrupole_coupling_size_MHz": 323, "highest_NQR_line_MHz": 177}, "O1": {"Vzz_1e21_V_per_m2": 5.43, "asymmetry": 0.67, "isotope": "17O", "quadrupole_coupling_size_MHz": 3.36, "highest_NQR_line_MHz": 0.94}, "O2": {"Vzz_1e21_V_per_m2": -1.74, "asymmetry": 0.71, "isotope": "17O", "quadrupole_coupling_size_MHz": 1.08, "highest_NQR_line_MHz": 0.299}}}, "ground_state": {"method": "r²SCAN", "program": "dft", "energy_above_hull_meV_per_atom": 44, "magnetic_order": "ferromagnetic", "kind_of_order_is_decided_in_this_method": false}, "notes_on_the_results": {"notes": ["By Löwdin's projections in the DFT code, Os's d orbitals hold 5.54 electrons, and dxy + dx²−y² − (dxz + dyz)/2 − dz² is −0.22, with z along the axis of Vzz. These counts move charge from anions to cations, so they compare only between sites with like neighbours, and to about 0.03 electron. A positive imbalance makes Vzz more positive, but uneven p orbitals, which aren't counted, often outweigh it.", "At Cs, Tl1, Tl2, O1 and O2, a coarser mesh of k-points may change the gradient by up to a quarter, or by 0.04 × 10²¹ V/m² where it is small.", "Where the asymmetry is near 1, Vzz's sign and axis say little.", "The remaining notes are on the crystal's structure and ground state.", "The magnetic order is undecided, since the lowest states are too close to rank with confidence.", "The ground state's Fermi level lies about 0.4 eV above a gap of about 0.6 eV, with 1 electron between them for every 12 atoms."]}, "run_times": {"this_property": ["r²SCAN single point with electric field gradients (12 atoms, 864 k-points, spin-polarised): 1.9 min on 16 vCPUs (Intel Xeon).", "r²SCAN single point with electric field gradients on a coarser k-mesh as a check (12 atoms, 420 k-points, spin-polarised): 1.7 min on 16 vCPUs (Intel Xeon).", "r²SCAN single point (12 atoms, 8×8×8 k-mesh, spin-polarised): 1.8 min on 16 vCPUs (Intel Xeon).", "Together these used 85 vCPU-minutes."]}}